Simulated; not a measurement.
{"material": "SrHfO₃/K₀.₅Ag₀.₅NbO₃ on SrSnO₃(001)", "family": "junctions of perovskite oxides", "design": {"substrate": "SrSnO3", "face": "001", "first": "SrHfO3", "second": "K0.5Ag0.5NbO3"}, "junction": "SrHfO₃/K₀.₅Ag₀.₅NbO₃ on SrSnO₃(001)", "structure": "perovskite", "substrate": "SrSnO₃", "face": "(001)", "method": {"program": "dft", "version": "0.2.0 for most permittivities and relaxations of superlattices", "settings": "PAW at 520 eV. Each layer is relaxed in r²SCAN as a strained bulk crystal. Its band edges are those of a dielectric-dependent hybrid, which is PBE0 with its share of exact exchange set once to the inverse of the layer's electronic permittivity in r²SCAN. r²SCAN adds the shifts from a finer k-mesh and from spin–orbit coupling. The potentials at the atoms of an r²SCAN superlattice line up the two layers, whose middles are held while the interfaces relax, and the barriers are the mean of its two interfaces'."}, "check_against_measurements": {"summary": "The barrier for holes was compared with five measured junctions (Schafranek et al., 2011; Treske et al., 2015; Baniecki et al., 2017; Kim et al., 2019; Hoffmann et al., 2026), which are too few for a verdict. Two of the five are photoemission values that their authors think 0.3 and 0.4 eV too small, and two more junctions were left out since laboratories disagree. Its mean error was 0.58 eV in a value, more than the measured values' mean size of 0.34 eV, and 0.43 eV in a change between two junctions, which beats predicting no change (0.73 eV) only through one of the five. Two barriers calculated as 1.1 eV were measured as 0.16 and 0.30 eV, and one calculated as −0.54 eV as 0.15 eV. HSE06, which hadn't been chosen beforehand, did better on the same five, with 0.37 eV in a value and 0.16 eV in a change. The barrier for electrons did worse than predicting no change, with a mean error of 1.2 eV on six junctions, whose values were derived from valence offsets and gaps, or from tunnelling fits that their authors call underestimates (Kim et al., 2017 and 2019; Cho et al., 2021). Alloys and the gaps are unchecked.", "properties": {"barrier for holes": {"bar": "missed, with too few cases, an error in a change of 0.43 eV, against a bar of 0.35 and 0.73 for predicting no change, and an error in a value of 0.58 eV, against a bar of 0.17", "least_change_taken_as_resolved": "0.75 eV"}}, "failed": {"barrier for electrons": "an error in a change of 0.83 eV, against a bar of 0.13 and 0.27 for predicting no change"}}, "warnings": "An alloy is one small ordered cell, the interfaces are undoped, and the atoms don't vibrate. Whether a layer could be grown, or would relax its strain, separate or take another structure, is untested. Each bulk layer keeps a centre of inversion, so a ferroelectric is calculated unpolarised. The superlattice's free planes can polarise. In five junctions with a titanate, barring their moves in the plane changed the r²SCAN line-up by up to 0.05 eV. Relaxed in the DFT code's r²SCAN, eleven alloys' lattice constants lay from 0.1% below to 0.8% above the interpolated ones, so an alloy's strains can be out by that much. Two B cations in equal amounts are in rock-salt order, whose gap may be far from a random alloy's. The layers share an AO plane at one interface and a BO₂ plane at the other, and the barriers are the mean of the two. Those planes leave no charge even where the cations' valences differ, so any electron gas is left out.", "definitions": "The barrier for electrons is the second layer's conduction edge less the first's, and that for holes is the first's valence edge less the second's. Of the four methods, the last is the result, and the only one that the check against measurements speaks of. The substrate only sets the lattice in the plane. Strain is positive under tension, against a lattice that in an alloy is interpolated linearly between calculated ones.", "barriers_from_the_first_layer_into_the_second_eV": {"r²SCAN": {"electrons": -2.55, "holes": -0.299}, "HSE06": {"electrons": -2.694, "holes": -0.36}, "dielectric-dependent hybrid": {"electrons": -2.912, "holes": -0.852}, "that hybrid with spin–orbit coupling": {"electrons": -2.871, "holes": -0.821}}, "calculated_alignment": "straddling (type I)", "layers": [{"material": "SrHfO₃", "is_an_ordered_model_of_an_alloy": false, "strains_along_the_cell_vectors_in_the_plane_percent": [-0.99, -0.99], "principal_strains_in_the_plane_percent": [-0.99, -0.99], "strain_along_the_growth_percent": 0.59, "mean_bonds_A": {"Hf–O": 2.075}, "mean_B_O_B_angles_degrees": {"in the plane": 156.4, "across the plane": 158.9}, "electronic_permittivity_r2scan": 4.09, "share_of_exact_exchange": 0.245, "orbitals_of_the_edges_r2scan": {"valence": {"O 2p": 0.978, "Hf 5p": 0.009, "Hf 4f": 0.01}, "conduction": {"O 2p": 0.024, "Hf 5d": 0.975}}, "gap_eV": {"r²SCAN": 4.709, "HSE06": 5.792, "dielectric-dependent hybrid": 6.492, "that hybrid with spin–orbit coupling": 6.391}, "structure_before_relaxing_A": {"symbols": ["O", "O", "O", "O", "O", "O", "O", "O", "O", "O", "O", "O", "Hf", "Hf", "Hf", "Hf", "Sr", "Sr", "Sr", "Sr"], "cell": [[5.723, 0.0, 0.0], [0.0, 5.723, 0.0], [0.0, 0.0, 8.22275]], "positions": [[1.287675, 1.573825, -0.205573], [4.149175, 1.287675, 0.205573], [1.573825, 4.435325, -0.205573], [4.435325, 4.149175, 0.205573], [0.286145, 0.0, 2.055688], [2.575355, 2.8615, 2.055688], [1.287675, 1.573825, 4.316948], [4.149175, 1.287675, 3.905802], [1.573825, 4.435325, 4.316948], [4.435325, 4.149175, 3.905802], [-0.286145, 0.0, 6.167063], [3.147645, 2.8615, 6.167063], [0.0, 0.0, 0.0], [2.8615, 2.8615, 0.0], [0.0, 0.0, 4.111375], [2.8615, 2.8615, 4.111375], [2.8615, 0.0, 2.055688], [0.0, 2.8615, 2.055688], [2.8615, 0.0, 6.167063], [0.0, 2.8615, 6.167063]]}, "structure_after_relaxing_A": {"symbols": ["O", "O", "O", "O", "O", "O", "O", "O", "O", "O", "O", "O", "Hf", "Hf", "Hf", "Hf", "Sr", "Sr", "Sr", "Sr"], "cell": [[5.723, 0.0, 0.0], [0.0, 5.723, 0.0], [0.0, 0.0, 8.222127]], "positions": [[1.209873, 1.652039, 7.938625], [4.071373, 1.209461, 0.283502], [1.651627, 4.513539, 7.938625], [4.513127, 4.070961, 0.283502], [0.37392, 0.082162, 2.055532], [2.48758, 2.943662, 2.055532], [1.209873, 1.652039, 4.394565], [4.071373, 1.209461, 3.827562], [1.651627, 4.513539, 4.394565], [4.513127, 4.070961, 3.827562], [5.34908, -0.082162, 6.166595], [3.23542, 2.779338, 6.166595], [0.0, -0.0, 0.0], [2.8615, 2.8615, 0.0], [0.0, 0.0, 4.111064], [2.8615, 2.8615, 4.111064], [2.887802, -0.150712, 2.055532], [-0.026302, 2.710788, 2.055532], [2.835198, 0.150712, 6.166595], [0.026302, 3.012212, 6.166595]]}}, {"material": "K₀.₅Ag₀.₅NbO₃", "is_an_ordered_model_of_an_alloy": true, "strains_along_the_cell_vectors_in_the_plane_percent": [2.14, 2.14], "principal_strains_in_the_plane_percent": [2.14, 2.14], "strain_along_the_growth_percent": -0.31, "mean_bonds_A": {"Nb–O": 2.007}, "mean_B_O_B_angles_degrees": {"in the plane": 179.8, "across the plane": 180.0}, "electronic_permittivity_r2scan": 6.3, "share_of_exact_exchange": 0.159, "orbitals_of_the_edges_r2scan": {"valence": {"O 2p": 0.859, "Ag 4d": 0.139}, "conduction": {"Nb 4d": 1.0}}, "gap_eV": {"r²SCAN": 1.86, "HSE06": 2.739, "dielectric-dependent hybrid": 2.729, "that hybrid with spin–orbit coupling": 2.699}, "structure_before_relaxing_A": {"symbols": ["O", "O", "O", "O", "O", "O", "O", "O", "O", "O", "O", "O", "Nb", "Nb", "Nb", "Nb", "K", "Ag", "K", "Ag"], "cell": [[5.723, 0.0, 0.0], [0.0, 5.723, 0.0], [0.0, 0.0, 7.823887]], "positions": [[1.287675, 1.573825, -0.195593], [4.149175, 1.287675, 0.195593], [1.573825, 4.435325, -0.195593], [4.435325, 4.149175, 0.195593], [0.286156, 0.0, 1.955972], [2.575344, 2.8615, 1.955972], [1.287675, 1.573825, 4.107537], [4.149175, 1.287675, 3.716351], [1.573825, 4.435325, 4.107537], [4.435325, 4.149175, 3.716351], [-0.286156, 0.0, 5.867916], [3.147656, 2.8615, 5.867916], [0.0, 0.0, 0.0], [2.8615, 2.8615, 0.0], [0.0, 0.0, 3.911944], [2.8615, 2.8615, 3.911944], [2.8615, 0.0, 1.955972], [0.0, 2.8615, 1.955972], [2.8615, 0.0, 5.867916], [0.0, 2.8615, 5.867916]]}, "structure_after_relaxing_A": {"symbols": ["O", "O", "O", "O", "O", "O", "O", "O", "O", "O", "O", "O", "Nb", "Nb", "Nb", "Nb", "K", "Ag", "K", "Ag"], "cell": [[5.723, 0.0, 0.0], [0.0, 5.723, 0.0], [0.0, 0.0, 7.89947]], "positions": [[1.429164, 1.432332, 7.899127], [4.294526, 1.433026, -0.000251], [1.428474, 4.289974, 7.899721], [4.293836, 4.290668, 0.000343], [7e-06, 0.000425, 1.974867], [2.861134, 2.861366, 1.974867], [1.429164, 1.432332, 3.950078], [4.294526, 1.433026, 3.949986], [1.428474, 4.289974, 3.949484], [4.293836, 4.290668, 3.949392], [5.722993, -0.000425, 5.924602], [2.861866, 2.861634, 5.924602], [0.0, 0.0, 0.0], [2.8615, 2.8615, 0.0], [0.0, 0.0, 3.949735], [2.8615, 2.8615, 3.949735], [2.861392, 7.9e-05, 1.974867], [0.000257, 2.861412, 1.974867], [2.861608, -7.9e-05, 5.924602], [-0.000257, 2.861588, 5.924602]]}}], "superlattice": {"thicknesses_A": {"K₀.₅Ag₀.₅NbO₃": 21.7, "SrHfO₃": 26.7}, "atoms_held": [1, 3, 6, 8, 11, 14, 17, 20, 23, 26, 29, 31, 34, 36, 39, 42, 45, 48, 51, 53, 56, 59, 63, 66, 70, 73, 76, 79, 82, 85, 89, 92, 95, 98, 102, 105, 108, 111, 115, 118], "structure_before_relaxing_A": {"symbols": ["O", "O", "O", "O", "O", "O", "O", "O", "O", "O", "O", "O", "O", "O", "O", "O", "O", "O", "O", "O", "O", "O", "O", "O", "O", "O", "O", "O", "O", "O", "O", "O", "O", "Nb", "Nb", "Nb", "Nb", "Nb", "Nb", "Nb", "Nb", "Nb", "Nb", "Nb", "K", "K", "K", "Ag", "Ag", "Ag", "K", "K", "Ag", "Ag", "Ag", "O", "O", "O", "O", "O", "O", "O", "O", "O", "O", "O", "O", "O", "O", "O", "O", "O", "O", "O", "O", "O", "O", "O", "O", "O", "O", "O", "O", "O", "O", "O", "O", "O", "O", "O", "O", "O", "O", "O", "Hf", "Hf", "Hf", "Hf", "Hf", "Hf", "Hf", "Hf", "Hf", "Hf", "Hf", "Hf", "Hf", "Sr", "Sr", "Sr", "Sr", "Sr", "Sr", "Sr", "Sr", "Sr", "Sr", "Sr", "Sr", "Sr"], "cell": [[5.723, 0.0, 0.0], [0.0, 5.723, 0.0], [0.0, 0.0, 48.445455]], "positions": [[1.429164, 1.432332, 48.445112], [1.429164, 1.432332, 7.899127], [1.429164, 1.432332, 15.798597], [4.294526, 1.433026, 7.899219], [4.294526, 1.433026, 15.798689], [1.428474, 4.289974, 0.000251], [1.428474, 4.289974, 7.899721], [1.428474, 4.289974, 15.799191], [4.293836, 4.290668, 7.899813], [4.293836, 4.290668, 15.799283], [7e-06, 0.000425, 1.974867], [7e-06, 0.000425, 9.874337], [7e-06, 0.000425, 17.773807], [2.861134, 2.861366, 1.974867], [2.861134, 2.861366, 9.874337], [2.861134, 2.861366, 17.773807], [1.429164, 1.432332, 3.950078], [1.429164, 1.432332, 11.849548], [1.429164, 1.432332, 19.749018], [4.294526, 1.433026, 3.949986], [4.294526, 1.433026, 11.849456], [4.294526, 1.433026, 19.748926], [1.428474, 4.289974, 3.949484], [1.428474, 4.289974, 11.848954], [1.428474, 4.289974, 19.748424], [4.293836, 4.290668, 3.949392], [4.293836, 4.290668, 11.848862], [4.293836, 4.290668, 19.748332], [5.722993, 5.722575, 5.924602], [5.722993, 5.722575, 13.824072], [2.861866, 2.861634, 5.924602], [2.861866, 2.861634, 13.824072], [2.861866, 2.861634, 21.723542], [0.0, 0.0, 0.0], [0.0, 0.0, 7.89947], [0.0, 0.0, 15.79894], [2.8615, 2.8615, 7.89947], [2.8615, 2.8615, 15.79894], [0.0, 0.0, 3.949735], [0.0, 0.0, 11.849205], [0.0, 0.0, 19.748675], [2.8615, 2.8615, 3.949735], [2.8615, 2.8615, 11.849205], [2.8615, 2.8615, 19.748675], [2.861392, 7.9e-05, 1.974867], [2.861392, 7.9e-05, 9.874337], [2.861392, 7.9e-05, 17.773807], [0.000257, 2.861412, 1.974867], [0.000257, 2.861412, 9.874337], [0.000257, 2.861412, 17.773807], [2.861608, 5.722921, 5.924602], [2.861608, 5.722921, 13.824072], [5.722743, 2.861588, 5.924602], [5.722743, 2.861588, 13.824072], [5.722743, 2.861588, 21.723542], [1.209873, 1.652039, 23.495572], [1.209873, 1.652039, 31.717699], [1.209873, 1.652039, 39.939826], [4.071373, 1.209461, 24.062576], [4.071373, 1.209461, 32.284703], [4.071373, 1.209461, 40.50683], [4.071373, 1.209461, 0.283502], [1.651627, 4.513539, 23.495572], [1.651627, 4.513539, 31.717699], [1.651627, 4.513539, 39.939826], [4.513127, 4.070961, 24.062576], [4.513127, 4.070961, 32.284703], [4.513127, 4.070961, 40.50683], [4.513127, 4.070961, 0.283502], [0.37392, 0.082162, 25.834606], [0.37392, 0.082162, 34.056733], [0.37392, 0.082162, 42.27886], [2.48758, 2.943662, 25.834606], [2.48758, 2.943662, 34.056733], [2.48758, 2.943662, 42.27886], [1.209873, 1.652039, 28.173639], [1.209873, 1.652039, 36.395766], [1.209873, 1.652039, 44.617893], [4.071373, 1.209461, 27.606636], [4.071373, 1.209461, 35.828763], [4.071373, 1.209461, 44.05089], [1.651627, 4.513539, 28.173639], [1.651627, 4.513539, 36.395766], [1.651627, 4.513539, 44.617893], [4.513127, 4.070961, 27.606636], [4.513127, 4.070961, 35.828763], [4.513127, 4.070961, 44.05089], [5.34908, 5.640838, 21.723542], [5.34908, 5.640838, 29.945669], [5.34908, 5.640838, 38.167796], [5.34908, 5.640838, 46.389923], [3.23542, 2.779338, 29.945669], [3.23542, 2.779338, 38.167796], [3.23542, 2.779338, 46.389923], [0.0, 0.0, 23.779074], [0.0, 0.0, 32.001201], [0.0, 0.0, 40.223328], [2.8615, 2.8615, 23.779074], [2.8615, 2.8615, 32.001201], [2.8615, 2.8615, 40.223328], [2.8615, 2.8615, -0.0], [0.0, 0.0, 27.890138], [0.0, 0.0, 36.112265], [0.0, 0.0, 44.334392], [2.8615, 2.8615, 27.890138], [2.8615, 2.8615, 36.112265], [2.8615, 2.8615, 44.334392], [2.887802, 5.572288, 25.834606], [2.887802, 5.572288, 34.056733], [2.887802, 5.572288, 42.27886], [5.696698, 2.710788, 25.834606], [5.696698, 2.710788, 34.056733], [5.696698, 2.710788, 42.27886], [2.835198, 0.150712, 21.723542], [2.835198, 0.150712, 29.945669], [2.835198, 0.150712, 38.167796], [2.835198, 0.150712, 46.389923], [0.026302, 3.012212, 29.945669], [0.026302, 3.012212, 38.167796], [0.026302, 3.012212, 46.389923]]}, "structure_after_relaxing_A": {"symbols": ["O", "O", "O", "O", "O", "O", "O", "O", "O", "O", "O", "O", "O", "O", "O", "O", "O", "O", "O", "O", "O", "O", "O", "O", "O", "O", "O", "O", "O", "O", "O", "O", "O", "Nb", "Nb", "Nb", "Nb", "Nb", "Nb", "Nb", "Nb", "Nb", "Nb", "Nb", "K", "K", "K", "Ag", "Ag", "Ag", "K", "K", "Ag", "Ag", "Ag", "O", "O", "O", "O", "O", "O", "O", "O", "O", "O", "O", "O", "O", "O", "O", "O", "O", "O", "O", "O", "O", "O", "O", "O", "O", "O", "O", "O", "O", "O", "O", "O", "O", "O", "O", "O", "O", "O", "O", "Hf", "Hf", "Hf", "Hf", "Hf", "Hf", "Hf", "Hf", "Hf", "Hf", "Hf", "Hf", "Hf", "Sr", "Sr", "Sr", "Sr", "Sr", "Sr", "Sr", "Sr", "Sr", "Sr", "Sr", "Sr", "Sr"], "cell": [[5.723, 0.0, 0.0], [0.0, 5.723, 0.0], [0.0, 0.0, 48.445455]], "positions": [[1.350159, 1.44931, 48.123393], [1.429164, 1.432332, 7.899127], [1.390733, 1.442115, 15.720446], [4.294526, 1.433026, 7.899219], [4.250087, 1.421145, 15.816608], [1.533855, 4.418342, -0.285124], [1.428474, 4.289974, 7.899721], [1.419671, 4.330356, 15.789457], [4.293836, 4.290668, 7.899813], [4.288763, 4.256358, 15.864476], [0.133113, 0.086657, 1.947026], [7e-06, 0.000425, 9.874337], [0.081122, 0.108053, 17.791546], [2.60482, 2.824153, 2.041143], [2.861134, 2.861366, 9.874337], [2.653169, 2.793418, 17.763264], [1.387046, 1.447215, 4.065749], [1.429164, 1.432332, 11.849548], [1.360873, 1.469652, 19.999545], [4.260905, 1.425729, 3.909335], [4.294526, 1.433026, 11.849456], [4.151106, 1.26931, 19.739166], [1.431519, 4.35389, 3.999875], [1.428474, 4.289974, 11.848954], [1.606519, 4.446836, 19.834089], [4.304863, 4.268626, 3.864301], [4.293836, 4.290668, 11.848862], [4.460624, 4.110162, 19.47482], [5.67073, 5.706518, 5.935342], [5.722993, 5.722575, 13.824072], [2.857112, 2.880894, 5.922774], [2.861866, 2.861634, 13.824072], [3.133065, 2.989536, 21.660357], [0.003568, 0.026135, -0.000514], [0.0, 0.0, 7.89947], [0.18225, 0.014285, 15.800562], [2.8615, 2.8615, 7.89947], [3.04271, 2.848777, 15.806345], [0.191251, 0.022759, 3.970848], [0.0, 0.0, 11.849205], [0.198535, 0.003939, 19.768628], [3.059132, 2.862705, 3.938523], [2.8615, 2.8615, 11.849205], [3.111842, 2.849232, 19.727095], [2.924356, -0.005523, 1.985015], [2.861392, 7.9e-05, 9.874337], [2.961463, -0.021417, 17.738777], [0.107656, 2.923769, 1.991046], [0.000257, 2.861412, 9.874337], [0.188473, 2.898793, 17.757849], [2.916847, 5.724352, 5.943135], [2.861608, 5.722921, 13.824072], [5.836707, 2.877574, 5.983947], [5.722743, 2.861588, 13.824072], [5.770013, 2.94027, 21.84098], [1.208895, 1.668615, 23.447085], [1.209873, 1.652039, 31.717699], [1.208332, 1.652411, 39.940845], [4.062564, 1.205673, 23.922885], [4.071373, 1.209461, 32.284703], [4.066815, 1.200745, 40.50004], [4.240421, 1.266966, -0.035096], [1.732885, 4.598014, 23.648484], [1.651627, 4.513539, 31.717699], [1.655433, 4.514479, 39.953757], [4.480055, 4.122107, 24.118148], [4.513127, 4.070961, 32.284703], [4.519908, 4.064136, 40.508357], [4.508687, 4.150715, 0.138495], [0.33996, 0.144607, 25.81215], [0.37392, 0.082162, 34.056733], [0.355932, 0.09319, 42.284627], [2.511536, 2.85831, 25.813847], [2.48758, 2.943662, 34.056733], [2.505936, 2.919786, 42.280304], [1.212114, 1.654322, 28.179417], [1.209873, 1.652039, 36.395766], [1.188072, 1.667962, 44.619973], [4.068352, 1.203823, 27.631903], [4.071373, 1.209461, 35.828763], [4.055939, 1.181862, 44.119141], [1.658351, 4.518021, 28.120672], [1.651627, 4.513539, 36.395766], [1.687601, 4.54127, 44.55592], [4.519664, 4.069779, 27.584576], [4.513127, 4.070961, 35.828763], [4.533677, 4.050066, 44.076209], [5.458749, 5.50714, 21.657888], [5.359325, 5.630546, 29.938759], [5.34908, 5.640838, 38.167796], [5.439783, 5.601, 46.416934], [3.230258, 2.794257, 29.940052], [3.23542, 2.779338, 38.167796], [3.171536, 2.859104, 46.390714], [0.027244, -0.019787, 23.764466], [0.0, 0.0, 32.001201], [-0.001455, 5.5e-05, 40.222314], [2.8566, 2.871078, 23.767931], [2.8615, 2.8615, 32.001201], [2.86534, 2.858467, 40.223479], [2.882456, 2.888018, 0.00093], [0.001099, 0.007857, 27.879411], [0.0, 0.0, 36.112265], [0.014122, -0.01388, 44.336267], [2.868257, 2.860042, 27.879186], [2.8615, 2.8615, 36.112265], [2.854927, 2.854005, 44.339327], [2.902492, 5.592397, 25.805023], [2.887802, 5.572288, 34.056733], [2.888369, 5.57041, 42.290876], [5.707977, 2.723397, 25.802653], [5.696698, 2.710788, 34.056733], [5.70484, 2.71031, 42.287782], [2.917717, 0.065506, 21.77287], [2.834501, 0.147836, 29.929825], [2.835198, 0.150712, 38.167796], [2.859704, 0.099585, 46.397581], [0.026136, 3.011818, 29.938897], [0.026302, 3.012212, 38.167796], [0.002404, 2.96445, 46.450027]]}}, "run_times": ["r²SCAN relaxation of a strained layer in the DFT code, 4 runs (20 atoms): 25 to 94 s each on 16 vCPUs (AMD EPYC, Intel Xeon).", "r²SCAN bands and permittivity of a strained layer in the DFT code, 2 runs (20 atoms): 68 to 69 s each on 16 vCPUs (AMD EPYC).", "r²SCAN, HSE06, dielectric-dependent hybrid and spin–orbit levels of a strained layer in the DFT code, 2 runs (20 atoms): 120 to 136 s each on 16 vCPUs (AMD EPYC).", "r²SCAN relaxation of the superlattice (120 atoms): 393 s on 16 vCPUs (Intel Xeon)."]}